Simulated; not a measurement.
{"material": "amorphous SiO₂/largely crystalline HfO₂ with an oxide layer of 75% Lu and 25% Zr", "family": "dipole layers between amorphous silica and largely crystalline hafnia", "design": {"dopant": "Lu", "codopant": "Zr", "share": 25}, "added_cations_1e14_per_cm2": {"Lu": 5.44, "Zr": 1.81}, "method": "Learned potentials made this structure. NEP89 quenched the two films, and PET-MAD relaxed them, and then, with every mass set to 25 u, melted the middle of the stack at 5000 K, held it at 3200 K for 4.5 ps, cooled it to 1400 K in 9 ps and then to 100 K, and relaxed it. r²SCAN at 500 eV (PAW, Γ point, dipole correction) then relaxed it for up to 12 steps, towards 0.12 eV/Å. Atoms tagged 0 stayed where the potentials put them, and those tagged 2 moved as one body. The undoped stacks' and crystalline oxides' values were calculated beforehand in the DFT code, with the same PAW files. A threshold shift is the vacuum step of a blank, which is the same stack with a layer of HfO₂, less this stack's.", "check_against_measurements": "This method missed its check: for six elements, differences between mean shifts were 0.32 V off, where 0.25 was allowed and predicting no change gives 0.44. That supports a large change's direction, and not its size. The other quantities are unchecked. No measured shift was compared for Lu. No measured shift was compared for Zr.", "limits": "There is no silicon channel, gate metal or fixed charge, and the layer was put at the interface by hand. The potentials have no explicit long-range electrostatics. PET-MAD's energies favour large dipoles more than r²SCAN's do, so it probably exaggerates differences between layers. The slab's free faces can set its gap. The melt's height is fixed by an assumed volume for each oxide, which the added thickness mostly repeats.", "note": "This is one small glass. Its step scatters from glass to glass by 0.6 to 1.2 V, depending on the layer, so only the mean of many is a prediction. A state's shares are as the DFT code divides it among the atoms, and another division would give other shares.", "zero_of_the_shifts": "The blank only adds HfO₂ to HfO₂, which should shift nothing, yet its vacuum step lies 0.26 ± 0.05 V from that of the stack with no layer, for an unknown cause. So the zero of these shifts is unsure by about that much, and those from the blank were mostly more negative than the measured ones. This layer's mean shift is negative from the blank and positive from the stack with no layer, so the calculation doesn't show which way it moves a threshold.", "threshold_shift_of_all_cells_V": {"mean": -0.255, "standard_error": 0.071, "cells": 127, "mean_from_the_stack_with_no_layer": 0.009}, "r2SCAN": {"vacuum_step_hafnia_less_silica_eV": -2.844, "slab_gap_eV": 3.639, "highest_filled_state_shares": {"Si": 0.02, "O": 0.89, "Hf": 0.02, "Lu": 0.07, "Zr": 0.0}, "lowest_empty_state_shares": {"Si": 0.0, "O": 0.39, "Hf": 0.6, "Lu": 0.0, "Zr": 0.0}, "threshold_shift_V": 1.15, "largest_force_left_eV_per_angstrom": 0.117, "dopants": {"Lu": {"effective_coordination_number": 5.48, "oxygen_bond_angstrom": 2.208, "share_of_its_oxygens_on_Si": 0.43, "share_of_its_oxygens_on_Hf": 0.75}, "Zr": {"effective_coordination_number": 4.83, "oxygen_bond_angstrom": 2.064, "share_of_its_oxygens_on_Si": 0.27, "share_of_its_oxygens_on_Hf": 0.73}}, "Si_O_Si_bridges": 42, "oxygens_on_one_Si": 13, "O_O_bonds": 0}, "structure_from_the_learned_potentials": {"cell_angstrom": [10.5, 10.5, 29.0], "elements": "Si O O O O O Si O O O O O Si Si O Si O O O Si O O O Si O Si Si Si O O Si Si O Si Si Si O O O Si Si O Si O O Si O O O O O Si O Si O O O O Si O Si O Si O O O O O O O O O O O O O O O Hf Hf O O O O O Hf Hf Hf Hf O O O O O O O Hf O Hf Hf O Hf O Hf Hf O O O O O Hf O O O O O O Hf O O O Hf O O Hf Hf O Hf O O Hf O Hf Hf O Hf O O O O O O Hf Hf Lu Lu O Zr O O O Lu O Zr O O O Lu O O Lu O O Lu O", "tags": "110111110011111110000100100001110110001000001000001010101010001011100111111222121221212111212211212222212221112112122112121111122212212211122211111111111111111111111", "positions_angstrom": [[10.331, 1.395, 11.724], [4.85, 8.721, 15.928], [5.498, 1.942, 7.705], [4.762, 7.588, 11.585], [9.198, 2.328, 12.395], [3.514, 8.46, 9.516], [2.667, 7.068, 9.273], [9.314, 3.779, 15.306], [8.62, 5.064, 6.606], [3.021, 6.167, 7.912], [8.584, 5.938, 14.145], [7.619, 3.854, 11.0], [4.865, 8.688, 10.398], [7.677, 2.826, 12.239], [3.18, 4.488, 12.251], [7.724, 7.048, 13.317], [5.423, 5.214, 10.771], [2.45, 4.68, 5.703], [6.457, 4.384, 7.934], [3.416, 8.642, 6.167], [3.221, 0.674, 7.345], [7.852, 5.826, 9.329], [1.993, 8.897, 6.963], [6.089, 3.212, 6.883], [9.344, 3.151, 17.934], [8.752, 9.887, 7.228], [2.376, 6.126, 6.397], [6.188, 8.374, 7.718], [5.011, 3.895, 5.88], [3.772, 1.697, 9.794], [1.768, 8.56, 14.573], [5.433, 0.625, 12.45], [9.232, 0.253, 5.928], [7.059, 5.35, 10.696], [9.765, 9.395, 13.328], [0.744, 7.982, 7.489], [3.233, 3.182, 7.698], [9.786, 8.64, 7.4], [1.12, 7.552, 9.019], [7.53, 5.58, 7.722], [8.826, 3.444, 6.507], [0.48, 1.343, 7.546], [0.002, 1.269, 5.986], [3.533, 9.895, 5.136], [2.933, 6.163, 10.562], [3.462, 3.5, 6.099], [7.404, 2.807, 6.036], [4.726, 8.61, 7.1], [8.807, 0.345, 8.547], [3.287, 2.171, 5.192], [4.479, 6.057, 13.314], [3.953, 1.818, 8.247], [9.894, 10.365, 12.042], [2.821, 0.724, 5.739], [9.66, 10.169, 14.759], [9.991, 2.781, 5.579], [6.665, 1.579, 12.027], [9.069, 2.975, 8.049], [4.161, 5.82, 11.676], [6.768, 6.92, 7.3], [9.789, 1.638, 8.606], [0.836, 6.633, 6.559], [8.022, 4.522, 14.726], [7.237, 9.408, 7.054], [5.086, 10.04, 11.276], [10.353, 1.756, 10.112], [1.295, 1.678, 12.298], [3.229, 7.18, 5.486], [1.272, 0.677, 5.225], [7.447, 6.417, 11.855], [6.472, 7.388, 14.282], [6.09, 8.542, 9.332], [1.37, 3.932, 18.462], [6.401, 3.767, 18.29], [8.838, 0.247, 18.133], [10.123, 5.358, 23.814], [2.066, 5.364, 23.854], [7.634, 3.616, 22.046], [5.334, 3.311, 16.292], [0.918, 0.109, 23.434], [6.185, 8.944, 20.114], [10.16, 3.608, 21.857], [2.067, 8.858, 23.854], [3.868, 3.364, 17.97], [4.868, 5.37, 23.796], [10.088, 0.201, 19.776], [3.498, 8.863, 22.319], [10.241, 3.54, 19.667], [3.058, 5.003, 14.415], [3.648, 8.794, 20.133], [4.869, 1.87, 23.797], [0.659, 9.572, 18.575], [10.16, 7.11, 21.858], [4.909, 7.115, 21.837], [3.374, 0.132, 18.324], [1.481, 1.775, 16.586], [8.751, 5.366, 22.342], [0.958, 1.702, 19.704], [8.75, 1.866, 22.341], [0.918, 7.111, 23.436], [7.636, 7.118, 22.046], [6.159, 0.118, 23.429], [4.868, 8.867, 23.793], [2.83, 5.412, 17.88], [0.92, 3.61, 23.436], [2.38, 0.11, 22.036], [4.908, 3.613, 21.841], [2.77, 9.795, 14.233], [4.226, 3.388, 14.661], [4.106, 5.328, 19.984], [6.16, 3.617, 23.429], [8.914, 1.939, 20.194], [6.577, 7.09, 18.387], [7.308, 5.368, 23.858], [3.701, 1.916, 20.176], [2.382, 3.613, 22.039], [10.123, 8.866, 23.813], [7.512, 8.878, 18.534], [6.229, 1.739, 19.805], [2.07, 1.859, 23.854], [1.701, 5.265, 16.217], [6.16, 7.118, 23.426], [1.642, 3.424, 14.492], [6.098, 10.358, 18.05], [5.933, 10.403, 15.926], [7.638, 2.09, 18.26], [4.453, 1.328, 16.075], [3.5, 1.863, 22.322], [7.311, 1.869, 23.864], [7.632, 0.119, 22.047], [5.053, 3.433, 19.725], [7.308, 8.869, 23.86], [3.498, 5.365, 22.321], [2.429, 1.878, 18.353], [2.38, 7.113, 22.034], [8.75, 8.869, 22.34], [8.952, 8.94, 20.189], [6.915, 1.886, 16.413], [9.225, 7.866, 17.775], [4.907, 0.116, 21.84], [10.128, 1.86, 23.81], [10.158, 0.106, 21.855], [5.011, 7.281, 19.73], [4.925, 0.074, 19.703], [10.213, 7.16, 19.541], [2.5, 8.702, 17.906], [7.29, 3.612, 13.593], [9.754, 9.472, 16.649], [1.593, 6.801, 18.695], [4.276, 5.307, 16.276], [6.814, 4.788, 15.788], [2.923, 2.598, 11.414], [2.666, 7.217, 14.488], [0.54, 3.591, 16.176], [0.574, 8.44, 13.49], [1.18, 8.743, 16.108], [9.349, 5.292, 20.109], [5.849, 6.796, 16.338], [4.092, 1.485, 12.739], [8.51, 8.429, 13.068], [4.544, 8.256, 13.731], [4.016, 7.147, 17.981], [7.632, 9.221, 16.412], [2.864, 1.531, 14.597], [5.762, 10.286, 13.821]]}, "structure_after_r2SCAN": {"cell_angstrom": [10.5, 10.5, 29.0], "elements": "Si O O O O O Si O O O O O Si Si O Si O O O Si O O O Si O Si Si Si O O Si Si O Si Si Si O O O Si Si O Si O O Si O O O O O Si O Si O O O O Si O Si O Si O O O O O O O O O O O O O O O Hf Hf O O O O O Hf Hf Hf Hf O O O O O O O Hf O Hf Hf O Hf O Hf Hf O O O O O Hf O O O O O O Hf O O O Hf O O Hf Hf O Hf O O Hf O Hf Hf O Hf O O O O O O Hf Hf Lu Lu O Zr O O O Lu O Zr O O O Lu O O Lu O O Lu O", "tags": "110111110011111110000100100001110110001000001000001010101010001011100111111222121221212111212211212222212221112112122112121111122212212211122211111111111111111111111", "positions_angstrom": [[10.408, 1.262, 11.66], [5.01, 8.647, 15.872], [5.498, 1.942, 7.705], [4.84, 7.475, 11.498], [9.248, 2.141, 12.356], [3.504, 8.429, 9.52], [2.658, 7.038, 9.273], [9.5, 3.644, 15.17], [8.62, 5.064, 6.606], [3.021, 6.167, 7.912], [8.743, 5.794, 14.021], [7.72, 3.76, 10.939], [4.873, 8.624, 10.357], [7.76, 2.705, 12.152], [3.257, 4.43, 12.2], [7.873, 6.916, 13.225], [5.482, 5.097, 10.671], [2.45, 4.68, 5.703], [6.457, 4.384, 7.934], [3.416, 8.642, 6.167], [3.221, 0.674, 7.345], [7.911, 5.788, 9.307], [1.993, 8.897, 6.963], [6.089, 3.212, 6.883], [9.594, 2.972, 17.782], [8.752, 9.887, 7.228], [2.376, 6.126, 6.397], [6.188, 8.374, 7.718], [5.011, 3.895, 5.88], [3.805, 1.627, 9.79], [1.952, 8.438, 14.392], [5.496, 0.573, 12.359], [9.232, 0.253, 5.928], [7.117, 5.24, 10.632], [9.949, 9.234, 13.146], [0.744, 7.982, 7.489], [3.233, 3.182, 7.698], [9.786, 8.64, 7.4], [1.118, 7.535, 9.024], [7.53, 5.58, 7.722], [8.826, 3.444, 6.507], [0.48, 1.343, 7.546], [0.002, 1.269, 5.986], [3.533, 9.895, 5.136], [2.978, 6.106, 10.536], [3.462, 3.5, 6.099], [7.404, 2.807, 6.036], [4.726, 8.61, 7.1], [8.807, 0.345, 8.547], [3.287, 2.171, 5.192], [4.681, 5.927, 13.224], [3.953, 1.818, 8.247], [10.014, 10.203, 11.859], [2.821, 0.724, 5.739], [9.866, 10.013, 14.578], [9.991, 2.781, 5.579], [6.724, 1.491, 11.874], [9.069, 2.975, 8.049], [4.256, 5.742, 11.592], [6.768, 6.92, 7.3], [9.789, 1.638, 8.606], [0.836, 6.633, 6.559], [8.195, 4.382, 14.616], [7.237, 9.408, 7.054], [5.082, 9.933, 11.283], [10.431, 1.744, 10.087], [1.352, 1.524, 12.29], [3.229, 7.18, 5.486], [1.272, 0.677, 5.225], [7.477, 6.286, 11.808], [6.656, 7.33, 14.207], [6.112, 8.529, 9.326], [1.639, 3.784, 18.354], [6.672, 3.607, 18.162], [9.138, 0.11, 17.961], [10.426, 5.205, 23.654], [2.369, 5.211, 23.694], [7.937, 3.463, 21.886], [5.547, 3.182, 16.143], [1.221, -0.044, 23.274], [6.456, 8.808, 19.95], [10.463, 3.455, 21.697], [2.37, 8.705, 23.694], [4.121, 3.221, 17.834], [5.171, 5.217, 23.635], [10.38, 0.042, 19.6], [3.801, 8.71, 22.159], [10.493, 3.37, 19.502], [3.25, 4.885, 14.302], [3.934, 8.648, 19.993], [5.172, 1.716, 23.637], [0.958, 9.413, 18.424], [10.463, 6.957, 21.698], [5.212, 6.962, 21.677], [3.656, -0.017, 18.187], [1.686, 1.62, 16.472], [9.054, 5.213, 22.182], [1.227, 1.552, 19.551], [9.054, 1.713, 22.181], [1.221, 6.958, 23.276], [7.939, 6.965, 21.886], [6.462, -0.035, 23.269], [5.171, 8.714, 23.633], [3.057, 5.261, 17.739], [1.223, 3.457, 23.276], [2.683, -0.043, 21.876], [5.211, 3.46, 21.681], [2.959, 9.672, 14.077], [4.41, 3.257, 14.552], [4.36, 5.185, 19.864], [6.464, 3.464, 23.269], [9.184, 1.772, 20.043], [6.842, 6.957, 18.245], [7.611, 5.215, 23.698], [3.965, 1.77, 20.028], [2.686, 3.46, 21.879], [10.426, 8.713, 23.653], [7.784, 8.738, 18.378], [6.492, 1.609, 19.7], [2.373, 1.706, 23.693], [1.897, 5.123, 16.103], [6.464, 6.965, 23.266], [1.827, 3.28, 14.378], [6.436, 10.313, 17.934], [6.137, 10.303, 15.802], [7.86, 1.905, 18.109], [4.652, 1.202, 15.977], [3.802, 1.71, 22.162], [7.614, 1.716, 23.704], [7.935, -0.034, 21.887], [5.315, 3.291, 19.57], [7.611, 8.716, 23.699], [3.802, 5.212, 22.161], [2.697, 1.724, 18.199], [2.683, 6.96, 21.874], [9.053, 8.716, 22.18], [9.227, 8.794, 20.031], [7.14, 1.761, 16.25], [9.484, 7.724, 17.609], [5.21, -0.037, 21.68], [10.431, 1.707, 23.65], [10.462, -0.047, 21.694], [5.274, 7.137, 19.578], [5.206, -0.063, 19.553], [10.489, 7.021, 19.363], [2.794, 8.571, 17.666], [7.392, 3.464, 13.534], [9.972, 9.338, 16.465], [1.861, 6.69, 18.519], [4.484, 5.171, 16.156], [7.021, 4.684, 15.702], [2.894, 2.551, 11.35], [2.857, 7.102, 14.36], [0.731, 3.446, 16.036], [0.78, 8.304, 13.289], [1.384, 8.619, 15.929], [9.629, 5.142, 19.957], [6.046, 6.679, 16.234], [4.17, 1.45, 12.634], [8.707, 8.252, 12.926], [4.726, 8.161, 13.616], [4.289, 6.99, 17.84], [7.851, 9.088, 16.27], [3.03, 1.404, 14.499], [5.89, 10.252, 13.73]]}, "run_times": ["melt and quench of 2 cells with the learned potential PET-MAD, 64 runs (165 atoms): 2,137 to 4,841 s each on 4 vCPUs (AMD EPYC, Intel Xeon).", "r²SCAN relaxation, 127 runs (165 atoms): 140 to 736 s each on 16 vCPUs (AMD EPYC, Intel Xeon).", "HSE06 single point, 4 runs (165 atoms): 404 to 910 s each on 16 vCPUs (AMD EPYC, Intel Xeon)."]}